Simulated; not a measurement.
{"formula": "LaMgNi2", "space_group": "Pnma", "property": "electric field gradients and quadrupole couplings", "method": {"name": "r²SCAN", "program": "our DFT code", "known_error": "In our tests on 74 crystals, 83 quadrupole couplings of various elements lay typically 10% from the measured ones, and within 25% four times in five, though small ones can be far off."}, "notes": ["The gradients are for atoms at rest. Vzz is the tensor's principal value of largest size. A coupling is the size of eQVzz/h, for the isotope's tabulated quadrupole moment Q (Stone, IAEA, INDC(NDS)-0833, 2021). A site's number counts its element's sites in the structure's order."], "caution": "Some of these results are doubtful; see the notes after them.", "values": {"sites": {"La": {"Vzz_1e21_V_per_m2": 4.7, "asymmetry": 0.32, "Vzz_axis": "along b", "isotope": "139La", "quadrupole_coupling_size_MHz": 23.4, "highest_NQR_line_MHz": 4.97}, "Mg": {"Vzz_1e21_V_per_m2": -1.11, "asymmetry": 0.81, "isotope": "25Mg", "quadrupole_coupling_size_MHz": 5.34, "highest_NQR_line_MHz": 1.46}, "Ni1": {"Vzz_1e21_V_per_m2": 2.18, "asymmetry": 0.23, "isotope": "61Ni", "quadrupole_coupling_size_MHz": 8.53, "highest_NQR_line_MHz": 4.3}, "Ni2": {"Vzz_1e21_V_per_m2": 3.48, "asymmetry": 0.12, "isotope": "61Ni", "quadrupole_coupling_size_MHz": 13.6, "highest_NQR_line_MHz": 6.84}}}, "structure": {"cell": {"a": 7.723, "b": 4.04, "c": 9.988}, "sites": [["La", "4c", 0.1463, 0.25, 0.1355], ["Mg", "4c", 0.4879, 0.25, 0.8935], ["Ni", "4c", 0.1571, 0.25, 0.8346], ["Ni", "4c", 0.2447, 0.25, 0.4215]], "relaxed_in": "r²SCAN", "starting_structure": "a calculated one from the Alexandria database"}, "ground_state": {"method": "r²SCAN", "program": "our DFT code", "energy_above_hull_meV_per_atom": 35, "magnetic_order": "none"}, "notes_on_the_results": {"notes": ["The gradient at Ni1 and Ni2 is less sure than the known error says. In our repeats of gradients over 0.3 × 10²¹ V/m² that passed our other checks, our DFT code's and VASP's sizes differed by over a quarter at 17 of 48 sites of Ni and 12 of 44 of Ir, against 4% of all others.", "At Mg, Ni1 and Ni2, a coarser mesh of k-points may change the gradient by up to a quarter, or by 0.04 × 10²¹ V/m² where it is small.", "Where the asymmetry is near 1, Vzz's sign and axis say little."]}, "run_times": {"this_property": ["Our DFT code, r²SCAN single point with electric field gradients, 2 runs (16 atoms): 23 s (300 k-points) and 42 s (650 k-points) on 16 vCPUs (AMD EPYC)."]}}